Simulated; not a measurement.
{"formula": "Hf3O3N2", "space_group": "Cm", "property": "point defect", "of": {"defect": "Cl on O's site", "site": ["O", "2a", 0.8147, 0, 0.3211]}, "method": {"name": "HSE06 supercell at one k-point, with the atoms held where r²SCAN left them after a search in PBEsol, and corrected for its size", "program": "VASP 6.6.1, with our DFT code for the band gap and the permittivities, and pydefect 0.10.1 for the correction", "known_error": "Twenty donors' levels were 0.13 eV from measured ones on average, but the eight deeper than 0.1 eV were 0.3 off and the worst 1.2."}, "notes": ["Only the nearest neighbours are listed, so longer bonds may be left out.", "The remaining notes are on the crystal's structure and ground state.", "The gap in r²SCAN is typically 20 to 30% too narrow, by our tests."], "caution": "Some of these results are doubtful; see the notes after them.", "structure": {"cell": {"a": 10.465, "b": 4.037, "c": 10.541, "beta": 90.37}, "sites": [["Hf", "2a", 0, 0, 0], ["Hf", "2a", 0.0023, 0, 0.378], ["Hf", "2a", 0.0527, 0, 0.6809], ["Hf", "2a", 0.6686, 0, 0.1891], ["Hf", "2a", 0.7135, 0, 0.5004], ["Hf", "2a", 0.7164, 0, 0.8716], ["O", "2a", 0.1076, 0, 0.1846], ["O", "2a", 0.1689, 0, 0.866], ["O", "2a", 0.8147, 0, 0.3211], ["O", "2a", 0.8191, 0, 0.0563], ["O", "2a", 0.9043, 0, 0.5531], ["O", "2a", 0.9083, 0, 0.8248], ["N", "2a", 0.1591, 0, 0.5114], ["N", "2a", 0.5565, 0, 0.3553], ["N", "2a", 0.5621, 0, 0.0102], ["N", "2a", 0.6225, 0, 0.6931]], "relaxed_in": "r²SCAN", "starting_structure": "a calculated one from the Alexandria database"}, "values": {"host_band_gap_eV": 4.43, "stable_charges": [1, 0, -1], "transition_levels": [{"charges": "+1/0", "above_valence_band_eV": 3.68, "below_conduction_band_eV": 0.75}, {"charges": "0/-1", "above_valence_band_eV": 3.87, "below_conduction_band_eV": 0.56}]}, "ground_state": {"method": "r²SCAN", "program": "our DFT code", "energy_above_hull_meV_per_atom": 20, "magnetic_order": "none"}, "notes_on_the_results": {"notes": ["Charges from +1 to −1 were calculated, in a supercell of 80 atoms whose images lie 10.5 Å apart. There, at one mean-value k-point, away from Γ, VASP relaxed 14 defect structures with PBEsol, and then, with r²SCAN, the best at each charge that the defect held. A relaxation stops, often at its first step in the second functional, once it is predicted to gain under 4 meV more in the first or 8 meV in the second, and that gain is counted. One that runs out of steps may have up to 50 meV left. The size correction (after Kumagai and Oba) uses a static permittivity of 12 to 22 by axis. Of three sites it is on the one that is lowest at a charge of +1, by 0.26 and 1.42 eV in PBEsol. Its other charges were started only there, and on another site its levels may differ. Of the six sites that O has, only three were calculated.", "VASP then ran HSE06 on three of the defect's structures and on the perfect cell, with the atoms held. Those are the states that were stable in r²SCAN or might become so, and the hybrid hasn't tested any other charge. The valence-band top is the perfect cell's highest level, moved by r²SCAN's step from its k-point to the true top, and the gap of 4.4 eV is HSE06's by our DFT code. These values leave out spin–orbit coupling, which narrows the ground state's gap by 0.03 eV.", "As the Fermi level rises through the gap, the defect's charge goes from +1 to 0, then −1. (+1/0) lies 3.68 eV above the valence-band top and 0.75 eV below the conduction-band bottom. (0/−1) lies 3.87 eV above the valence-band top and 0.56 eV below the conduction-band bottom.", "Counting from the valence-band top, the study from r²SCAN's energies, in the same gap, has (+1/0) at 3.54 eV; (0/−1) at 3.75 eV.", "At a charge of +1, it has 3 Hf at 2.47 to 2.79 Å, 2 N at 2.80 to 2.98 Å and 3 O at 2.84 to 2.95 Å, where O had 3 Hf at 2.05 to 2.17 Å, 2 O at 2.61 to 2.79 Å and 1 N at 2.73 Å, and lies 1.1 Å off the site. At a charge of 0, with one unpaired electron and 72% of the atoms' spin on three Hf, it has 2 Hf at 2.48 to 2.54 Å, 1 N at 2.71 Å and 3 O at 2.79 to 2.91 Å, where O had 3 Hf at 2.05 to 2.17 Å and 1 O at 2.79 Å (of which 1 Hf is now 3.05 Å away), and lies 1.5 Å off the site. At a charge of −1, it has 2 Hf at 2.47 to 2.62 Å, 1 N at 2.69 Å and 3 O at 2.77 to 2.89 Å, where O had 3 Hf at 2.05 to 2.17 Å and 1 O at 2.79 Å (of which 1 Hf is now 3.45 Å away), and lies 1.8 Å off the site.", "The charge 0 is stable by only 0.09 eV, which is within this method's error, so it may not be stable at all. HSE06 often makes so wide a gap too narrow, by a few tenths of an eV or, in the widest, by over 2 eV, so levels may lie further from one edge or both than is given, and one just inside the true gap may be missed.", "The remaining notes are on the crystal's structure and ground state.", "The crystal lies 20 meV per atom above another structure of this formula, one from our own calculations in space group Cmc2_1."]}, "run_times": {"this_property": ["Our DFT code, r²SCAN single point (16 atoms, 48 k-points): 20 s on 4 vCPUs (AMD EPYC).", "Our DFT code, HSE06 single point with band energies (16 atoms, 24 k-points, bands at 3 k-points): 87 s on 16 vCPUs (AMD EPYC).", "Our DFT code, r²SCAN single point with band energies (16 atoms, 98 k-points, bands at 4 k-points): 25 s on 4 vCPUs (AMD EPYC).", "Our DFT code, r²SCAN DFPT Γ-point phonons, permittivity and Born charges with their ground state (16 atoms, 48 k-points, further k-points of its own for the field's response): 89 s on 16 vCPUs (AMD EPYC).", "pydefect, finite-size charge corrections, 15 runs: 2 to 3 s each on 4 vCPUs, summing to 33 s.", "Its runs, timed or not, include those on the perfect crystal, and the semilocal search for the defect's structures."]}}